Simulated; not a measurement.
{"formula": "Ag3(SeO4)F", "space_group": "P-43m", "property": "elastic stiffness", "method": {"name": "r²SCAN, from the stresses under strains of about 1% with the atoms relaxed, at 0 K", "program": "dft", "known_error": "In our tests of r²SCAN on semiconductors and insulators without moments, the bulk modulus was typically 6% from the measured one (167 crystals), and the shear modulus 4%, mostly too high (57)."}, "notes": ["The constants are the independent ones, in Voigt's notation.", "The first three moduli are a polycrystal's, as Hill's means of Reuss's and Voigt's bounds, and they give the sound speeds and the Debye temperature. The hydrostatic bulk modulus is a single crystal's, in the limit of zero pressure. The minimum conductivity is Cahill's estimate of what vibrations alone would carry in the same solid fully disordered, at high temperature, and isn't the crystal's.", "An elastically stable crystal can still have unstable vibrations.", "The remaining notes are on the crystal's structure and ground state.", "r²SCAN puts Cu's and Ag's filled d levels too high, so such a compound's gap is typically 0.8 to 1.5 eV too narrow, and can close."], "structure": {"cell": {"a": 5.101}, "sites": [["Ag", "3c", 0, 0.5, 0.5], ["Se", "1a", 0, 0, 0], ["O", "4e", 0.1874, 0.1874, 0.1874], ["F", "1b", 0.5, 0.5, 0.5]], "relaxed_in": "r²SCAN", "starting_structure": "a calculated one, made by putting other elements into a structure from the Materials Project or the Crystallography Open Database and relaxing it with the learned potential PET-OMat"}, "values": {"bulk_modulus_GPa": 71.4, "shear_modulus_GPa": 5.5, "young_modulus_GPa": 16.1, "poisson_ratio": 0.46, "elastically_stable": true, "elastic_constants_GPa": {"C11": 75.6, "C12": 69.3, "C44": 7.9}, "density_g_per_cm3": 6.08, "hydrostatic_bulk_modulus_GPa": 71.4, "bulk_modulus_bounds_GPa": [71.4, 71.4], "shear_modulus_bounds_GPa": [5.0, 6.0], "universal_anisotropy_index": 1.0, "bulk_over_shear_modulus": 13.0, "young_moduli_along_x_y_z_GPa": [9.3, 9.3, 9.3], "linear_compressibilities_along_x_y_z_per_TPa": [4.67, 4.67, 4.67], "longitudinal_sound_speed_km_per_s": 3.6, "transverse_sound_speed_km_per_s": 0.95, "mean_sound_speed_km_per_s": 1.08, "debye_temperature_K": 132, "minimum_lattice_thermal_conductivity_W_per_m_K": 0.51}, "ground_state": {"method": "r²SCAN", "program": "dft", "energy_above_hull_meV_per_atom": 18, "magnetic_order": "none"}, "run_times": {"this_property": ["r²SCAN relaxation in a fixed cell for the elastic constants, 2 runs (9 atoms, 500 k-points, 5 steps): 25 to 26 s each on 16 vCPUs (AMD EPYC).", "r²SCAN relaxation in a fixed cell for the elastic constants (9 atoms, 500 k-points, 1 step): 16 s on 4 vCPUs (AMD EPYC).", "Together these used 15 vCPU-minutes."]}}